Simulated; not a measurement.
{"series": "Ions by the loss of NH2 from WOₙ(NH2), in the gas", "what_changes": "the number of O ligands, n", "about": "These values are gathered from the members' own records, and the series may have further members that aren't given here. A pair of members is compared in the methods that have both. The methods disagree on it if two put it in opposite orders, each by more than any stated margin, and it's otherwise too close to tell if one is within that margin. Signs are counted likewise. A percentage is null where the mean size is within the margin. Agreement between methods doesn't show that they're right.", "quantities": [{"quantity": "the threshold at 0 K of dissociative attachment, with the electron on what is lost, in eV", "methods_and_checks": ["A threshold is the least energy that an electron has to bring for the parts at rest, with no barrier or resonance calculated, and a negative one means that the step gives out energy. Single points in PySCF, in a triple-zeta basis with diffuse functions (quadruple zeta for CCSD(T)), on ωB97X-D3(BJ) structures, with a shared spin–orbit shift and, unless the value is vertical, zero-point energy. A member may never have been made. Each ion has the lowest form that any start reached. Other isomers weren't searched for, and may lie lower. Thresholds of attachment aren't checked against measurements."], "members": [{"member": "e⁻ + W(NH2) → W + NH2⁻", "note": "The methods disagree on the spin of W(NH2): the sextet is lower in PBE0-D3(BJ) and r²SCAN-D4, by up to 0.19 eV. The relaxed W(NH2) is taken as the quartet in every method. The spin–orbit shift, which is only rough for a transition metal's ions, is 0.31 eV for this value. Its own record has more doubts.", "ωB97M-V": 3.3, "PBE0-D3(BJ)": 2.92, "r²SCAN-D4": 2.78, "B2GP-PLYP-D3(BJ)": 3.32, "CCSD(T)": 3.08}, {"member": "e⁻ + WO(NH2) → WO + NH2⁻", "note": "The methods disagree on the spin of WO: the singlet is lower in r²SCAN-D4, by up to 0.03 eV. The relaxed WO is taken as the triplet in every method.", "ωB97M-V": 3.17, "PBE0-D3(BJ)": 3.55, "r²SCAN-D4": 3.72, "B2GP-PLYP-D3(BJ)": 3.23, "CCSD(T)": 3.04}, {"member": "e⁻ + WO2(NH2) → WO2 + NH2⁻", "note": "In ωB97M-V, WO2 is a mixture of spins (⟨S²⟩ is 0.44, against 0.00 for a pure singlet), and no energy is corrected for that.", "ωB97M-V": 4.0, "PBE0-D3(BJ)": 4.11, "r²SCAN-D4": 4.08, "B2GP-PLYP-D3(BJ)": 4.01, "CCSD(T)": 3.82}], "agreement": {"margin": 0.05, "all methods": {"on_each_member's_sign": {"agree": 3, "disagree": 0}, "on_each_pair's_order": {"agree": 2, "disagree": 1}}, "PBE0-D3(BJ) against ωB97M-V": {"on_each_member's_sign": {"agree": 3, "disagree": 0}, "on_each_pair's_order": {"agree": 2, "disagree": 1}, "mean_difference": 0.0367, "mean_absolute_difference_as_percent_of_the_mean_size": 8.3, "mean_absolute_difference_in_changes_between_members_as_percent_of_their_mean_size": 91.6}, "r²SCAN-D4 against ωB97M-V": {"on_each_member's_sign": {"agree": 3, "disagree": 0}, "on_each_pair's_order": {"agree": 2, "disagree": 1}, "mean_difference": 0.0367, "mean_absolute_difference_as_percent_of_the_mean_size": 11.0, "mean_absolute_difference_in_changes_between_members_as_percent_of_their_mean_size": 128.9}, "B2GP-PLYP-D3(BJ) against ωB97M-V": {"on_each_member's_sign": {"agree": 3, "disagree": 0}, "on_each_pair's_order": {"agree": 3, "disagree": 0}, "mean_difference": 0.03, "mean_absolute_difference_as_percent_of_the_mean_size": 0.9, "mean_absolute_difference_in_changes_between_members_as_percent_of_their_mean_size": 6.0}, "CCSD(T) against ωB97M-V": {"on_each_member's_sign": {"agree": 3, "disagree": 0}, "on_each_pair's_order": {"agree": 2, "disagree": 0, "too_close_to_tell": 1}, "mean_difference": -0.177, "mean_absolute_difference_as_percent_of_the_mean_size": 5.1, "mean_absolute_difference_in_changes_between_members_as_percent_of_their_mean_size": 10.8}}}, {"quantity": "the threshold at 0 K of dissociative ionisation, in eV", "methods_and_checks": ["A threshold is the least energy that an electron has to bring for the parts at rest, with no barrier or resonance calculated, and a negative one means that the step gives out energy. Single points in PySCF, in a triple-zeta basis with diffuse functions (quadruple zeta for CCSD(T)), on ωB97X-D3(BJ) structures, with a shared spin–orbit shift and, unless the value is vertical, zero-point energy. A member may never have been made. Each ion has the lowest form that any start reached. Other isomers weren't searched for, and may lie lower. The check that follows covers only the members that are marked as within it. On 16 measured thresholds of dissociative ionisation (of halomethanes, three hydrides and three carbonyls), ωB97M-V is off by a mean of 0.25 eV (2.1%), which passes the limit of 3% that was set beforehand, as do its trends."], "members": [{"member": "e⁻ + W(NH2) → W⁺ + NH2 + 2 e⁻", "note": "The methods disagree on the spin of W(NH2): the sextet is lower in PBE0-D3(BJ) and r²SCAN-D4, by up to 0.19 eV. The relaxed W(NH2) is taken as the quartet in every method.", "ωB97M-V": 11.54, "PBE0-D3(BJ)": 11.28, "r²SCAN-D4": 11.23, "B2GP-PLYP-D3(BJ)": 11.49, "CCSD(T)": 11.44}, {"member": "e⁻ + WO(NH2) → WO⁺ + NH2 + 2 e⁻", "ωB97M-V": 11.91, "PBE0-D3(BJ)": 11.83, "r²SCAN-D4": 11.84, "B2GP-PLYP-D3(BJ)": 11.75, "CCSD(T)": 11.73}, {"member": "e⁻ + WO2(NH2) → WO2⁺ + NH2 + 2 e⁻", "ωB97M-V": 13.5, "PBE0-D3(BJ)": 13.37, "r²SCAN-D4": 13.31, "B2GP-PLYP-D3(BJ)": 13.24, "CCSD(T)": 13.23}], "agreement": {"margin": 0.05, "all methods": {"on_each_member's_sign": {"agree": 3, "disagree": 0}, "on_each_pair's_order": {"agree": 3, "disagree": 0}}, "PBE0-D3(BJ) against ωB97M-V": {"on_each_member's_sign": {"agree": 3, "disagree": 0}, "on_each_pair's_order": {"agree": 3, "disagree": 0}, "mean_difference": -0.157, "mean_absolute_difference_as_percent_of_the_mean_size": 1.3, "mean_absolute_difference_in_changes_between_members_as_percent_of_their_mean_size": 9.2}, "r²SCAN-D4 against ωB97M-V": {"on_each_member's_sign": {"agree": 3, "disagree": 0}, "on_each_pair's_order": {"agree": 3, "disagree": 0}, "mean_difference": -0.19, "mean_absolute_difference_as_percent_of_the_mean_size": 1.5, "mean_absolute_difference_in_changes_between_members_as_percent_of_their_mean_size": 12.2}, "B2GP-PLYP-D3(BJ) against ωB97M-V": {"on_each_member's_sign": {"agree": 3, "disagree": 0}, "on_each_pair's_order": {"agree": 3, "disagree": 0}, "mean_difference": -0.157, "mean_absolute_difference_as_percent_of_the_mean_size": 1.3, "mean_absolute_difference_in_changes_between_members_as_percent_of_their_mean_size": 10.7}, "CCSD(T) against ωB97M-V": {"on_each_member's_sign": {"agree": 3, "disagree": 0}, "on_each_pair's_order": {"agree": 3, "disagree": 0}, "mean_difference": -0.183, "mean_absolute_difference_as_percent_of_the_mean_size": 1.5, "mean_absolute_difference_in_changes_between_members_as_percent_of_their_mean_size": 8.7}}}, {"quantity": "the threshold at 0 K of dissociative attachment, with the electron on what remains, in eV", "methods_and_checks": ["A threshold is the least energy that an electron has to bring for the parts at rest, with no barrier or resonance calculated, and a negative one means that the step gives out energy. Single points in PySCF, in a triple-zeta basis with diffuse functions (quadruple zeta for CCSD(T)), on ωB97X-D3(BJ) structures, with a shared spin–orbit shift and, unless the value is vertical, zero-point energy. A member may never have been made. Each ion has the lowest form that any start reached. Other isomers weren't searched for, and may lie lower. Thresholds of attachment aren't checked against measurements."], "members": [{"member": "e⁻ + W(NH2) → W⁻ + NH2", "note": "The methods disagree on the spin of W(NH2): the sextet is lower in PBE0-D3(BJ) and r²SCAN-D4, by up to 0.19 eV. The relaxed W(NH2) is taken as the quartet in every method.", "ωB97M-V": 2.91, "PBE0-D3(BJ)": 2.7, "r²SCAN-D4": 2.62, "B2GP-PLYP-D3(BJ)": 2.95, "CCSD(T)": 2.71}, {"member": "e⁻ + WO(NH2) → WO⁻ + NH2", "ωB97M-V": 2.86, "PBE0-D3(BJ)": 3.03, "r²SCAN-D4": 3.09, "B2GP-PLYP-D3(BJ)": 3.03, "CCSD(T)": 2.83}, {"member": "e⁻ + WO2(NH2) → WO2⁻ + NH2", "note": "In the reference determinant of CCSD(T), WO2⁻ is a mixture of spins (⟨S²⟩ is 1.09, against 0.75 for a pure doublet), which makes CCSD(T) and B2GP-PLYP-D3(BJ) less sure.", "ωB97M-V": 2.49, "PBE0-D3(BJ)": 2.56, "r²SCAN-D4": 2.52, "B2GP-PLYP-D3(BJ)": 2.7, "CCSD(T)": 2.48}], "agreement": {"margin": 0.05, "all methods": {"on_each_member's_sign": {"agree": 3, "disagree": 0}, "on_each_pair's_order": {"agree": 2, "disagree": 0, "too_close_to_tell": 1}}, "PBE0-D3(BJ) against ωB97M-V": {"on_each_member's_sign": {"agree": 3, "disagree": 0}, "on_each_pair's_order": {"agree": 2, "disagree": 0, "too_close_to_tell": 1}, "mean_difference": 0.01, "mean_absolute_difference_as_percent_of_the_mean_size": 5.4, "mean_absolute_difference_in_changes_between_members_as_percent_of_their_mean_size": 90.5}, "r²SCAN-D4 against ωB97M-V": {"on_each_member's_sign": {"agree": 3, "disagree": 0}, "on_each_pair's_order": {"agree": 2, "disagree": 0, "too_close_to_tell": 1}, "mean_difference": -0.01, "mean_absolute_difference_as_percent_of_the_mean_size": 6.7, "mean_absolute_difference_in_changes_between_members_as_percent_of_their_mean_size": 123.8}, "B2GP-PLYP-D3(BJ) against ωB97M-V": {"on_each_member's_sign": {"agree": 3, "disagree": 0}, "on_each_pair's_order": {"agree": 2, "disagree": 0, "too_close_to_tell": 1}, "mean_difference": 0.14, "mean_absolute_difference_as_percent_of_the_mean_size": 5.1, "mean_absolute_difference_in_changes_between_members_as_percent_of_their_mean_size": 40.5}, "CCSD(T) against ωB97M-V": {"on_each_member's_sign": {"agree": 3, "disagree": 0}, "on_each_pair's_order": {"agree": 2, "disagree": 0, "too_close_to_tell": 1}, "mean_difference": -0.08, "mean_absolute_difference_as_percent_of_the_mean_size": 2.9, "mean_absolute_difference_in_changes_between_members_as_percent_of_their_mean_size": 45.2}}}]}